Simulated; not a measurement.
{"formula": "C13H9BF2N2S", "space_group": "Cc", "property": "band gap", "method": {"name": "HSE06, without phonons or spin–orbit coupling, but for the values that name the coupling", "program": "dft", "known_error": ""}, "notes": ["HSE06's band edges were sought on its k-mesh, at points where the ground state's bands lie at or near their edges, and where its own levels pointed to a narrower gap. So a place that symmetry doesn't fix is usually taken from those bands, and is only rough.", "Coordinates of k are in the reciprocal axes of the conventional cell."], "structure": {"cell": {"a": 16.335, "b": 10.049, "c": 7.445, "beta": 110.05}, "sites": [["C", "4a", 0, 0.0235, 0], ["C", "4a", 0.0471, 0.1331, 0.0813], ["C", "4a", 0.13, 0.432, 0.5326], ["C", "4a", 0.1443, 0.4313, 0.0237], ["C", "4a", 0.2274, 0.4057, 0.1511], ["C", "4a", 0.2622, 0.4719, 0.7374], ["C", "4a", 0.3309, 0.0931, 0.9548], ["C", "4a", 0.3433, 0.4393, 0.8741], ["C", "4a", 0.361, 0.3065, 0.9354], ["C", "4a", 0.3891, 0.333, 0.5062], ["C", "4a", 0.4117, 0.117, 0.0972], ["C", "4a", 0.4084, 0.4585, 0.456], ["C", "4a", 0.4308, 0.2509, 0.0861], ["H", "4a", 0.0294, 0.0656, 0.4681], ["H", "4a", 0.0737, 0.3732, 0.4549], ["H", "4a", 0.1167, 0.1469, 0.1273], ["H", "4a", 0.1004, 0.361, 0.9296], ["H", "4a", 0.2608, 0.3113, 0.1765], ["H", "4a", 0.2928, 0.0028, 0.9215], ["H", "4a", 0.3263, 0.2931, 0.4958], ["H", "4a", 0.4501, 0.0447, 0.1982], ["H", "4a", 0.487, 0.3042, 0.1774], ["B", "4a", 0.2122, 0.2232, 0.6964], ["N", "4a", 0.2002, 0.3742, 0.6595], ["N", "4a", 0.3008, 0.2062, 0.858], ["S", "4a", 0.4806, 0.2413, 0.6065], ["F", "4a", 0.1455, 0.1712, 0.7512], ["F", "4a", 0.2128, 0.1591, 0.5294]], "relaxed_in": "r²SCAN+rVV10", "starting_structure": "a measured one from the Crystallography Open Database"}, "values": {"band_gap_eV": 2.31, "gap_type": "direct", "valence_top_at": "near k = (0, 0.57, 0)", "conduction_bottom_at": "near k = (0, 0.57, 0)", "least_direct_gap_eV": 2.31, "band_gap_with_spin_orbit_eV": 2.31}, "ground_state": {"method": "r²SCAN+rVV10", "program": "dft", "energy_above_hull_meV_per_atom": 220, "band_gap_eV": 1.83, "magnetic_order": "none"}, "notes_on_the_results": {"notes": ["The valence bands are as high at the zone-boundary point k = (0.5, 0.5, 0), to within 0.01 eV.", "Spin–orbit coupling doesn't change the gap in r²SCAN on this structure, and so is taken not to change HSE06's.", "The remaining notes are on the crystal's structure and ground state.", "Its volume ends 6% smaller than in the measured structure from which it began. The calculation leaves out thermal and zero-point expansion."]}, "run_times": {"this_property": ["HSE06 single point with band energies (56 atoms, 3×3×3 k-mesh, bands at 7 k-points): 44 s on 32 vCPUs (AMD EPYC).", "r²SCAN single point, 2 runs (56 atoms): 11 s (24 k-points) and 19 s (75 k-points) on 16 vCPUs (AMD EPYC).", "r²SCAN single point with band energies, 2 runs (56 atoms, 24 k-points): 10 s (bands at 20 k-points) and 36 s (bands at 69 k-points) on 16 vCPUs.", "r²SCAN+SOC single point with band energies (56 atoms, 24 k-points, with a search for the band edges over many further k-points): 1.8 min on 16 vCPUs (AMD EPYC).", "Together these used 72 vCPU-minutes.", "Of these, the runs added for a study of the band edges with spin–orbit coupling (methods run: r²SCAN, r²SCAN+SOC) used 49 vCPU-minutes.", "A calculation may also rest on runs that weren't added for it."]}}